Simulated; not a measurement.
{"formula": "ZrSeS", "space_group": "P3m1", "property": "relaxed structure and ground state", "method": {"name": "r²SCAN", "program": "VASP 6.6.1", "in_general": "The crystal is relaxed with density functional theory in VASP, a plane-wave PAW code, using r²SCAN, a meta-GGA functional, with spin. DFT starts from a learned potential's guess (PET-MAD or PET-OMat) where that lies near the starting structure, and from the starting structure too where the guess goes far. A few collinear magnetic orders are tried wherever a moment survives, and the relaxation keeps the starting symmetry unless such an order lowers it. All this is at 0 K, for perfectly ordered crystals, without zero-point energy, spin–orbit coupling, a Hubbard U or long-range dispersion forces. VASP gives the energies, forces and stresses, and our own optimiser moves the atoms and the cell, with the stress corrected for the finite cutoff.", "caveats": ["Real crystals have S and Se mixed at random. This is an ordered model, with S on one side of each layer and Se on the other."]}, "values": {"volume_Å3_per_atom": 25.42, "density_g_per_cm3": 4.4, "formation_energy_eV_per_atom": -1.687, "cohesive_energy_eV_per_atom": 5.4, "band_gap_eV": 1.0, "least_direct_gap_eV": 1.58, "magnetic_order": "none"}, "structure": {"cell": {"a": 3.75, "c": 6.263}, "sites": [["Zr", "1a", 0, 0, 0], ["Se", "1b", "1/3", "2/3", 0.2578], ["S", "1c", "2/3", "1/3", 0.7798]], "relaxed_in": "r²SCAN", "starting_structure": "a calculated one from the Materials Project", "before_relaxation": {"space_group": "P3m1", "cell": {"a": 3.75, "c": 6.235}, "sites": [["Zr", "1a", 0, 0, 0], ["Se", "1b", "1/3", "2/3", 0.2591], ["S", "1c", "2/3", "1/3", 0.7784]]}}, "notes_on_the_results": {"notes": ["Relaxed ZrSeS: space group P3m1, 3 atoms in the primitive cell, 25.42 Å³ per atom, 4.40 g/cm³", "Neighbours: Zr has 3 S at 2.57 Å and 3 Se at 2.70 Å [ZrS₃Se₃ octahedron]. Se has 3 Zr at 2.70 Å. S has 3 Zr at 2.57 Å. The shortest Zr–Zr distance is 3.75 Å.", "The strongest bonds, judged by their lengths, form layers, and the shortest contact between those is Se–S at 3.92 Å.", "Formation energy: −1.687 eV per atom, from ω-Zr (space group P6/mmm, lower in r²SCAN than its usual form), trigonal Se (space group P3_121) and orthorhombic S₈ (space group Fddd).", "Magnetism: no moments survive from a start with parallel spins.", "Band gap (r²SCAN): 1.00 eV, indirect, from Γ to L. The least direct gap is 1.58 eV, at Γ."]}, "run_times": {"this_calculation": ["VASP, r²SCAN single point (3 atoms, 75 k-points, spin-polarised, light settings): 24 s on 4 vCPUs (AMD EPYC).", "The learned potential PET-OMat, finite-difference Hessian to precondition DFT's relaxation, 2 runs (3 atoms): 8 to 9 s each on 4 vCPUs (AMD EPYC).", "VASP, r²SCAN relaxation, 2 runs (3 atoms, 4 steps): 69 s (75 k-points) and 1.9 min (288 k-points) on 4 vCPUs (AMD EPYC).", "VASP, r²SCAN single point with band energies (3 atoms, 144 k-points, bands at 151 k-points): 63 s on 4 vCPUs (AMD EPYC).", "Together these used 19 vCPU-minutes."]}}